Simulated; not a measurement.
{"formula": "Zr2Nb4Ga3C3", "space_group": "C2/c", "property": "plasma frequency and Fermi velocity", "method": {"name": "r²SCAN", "program": "The DFT code and BoltzTraP2 26.3.1", "known_error": "In our tests on 28 metals, its plasma frequencies missed the measured ones by 13% in the median and were mostly too high, most of all in the magnets Fe and FeSn, at 1.7 and 2.6 times the measured."}, "notes": ["BoltzTraP2 interpolated the bands from 1214 irreducible k-points. The sums over the Fermi surface are at 300 K, without spin–orbit coupling. The plasma frequency is Drude's, unscreened. All electrons are taken to have one mean free path λ, which isn't calculated. Correlations that make electrons heavier are left out."], "values": {"plasma_frequency_eV": 2.65, "rms_fermi_velocity_1e5_m_per_s": 3.56, "resistivity_times_mean_free_path_1e-16_ohm_m2": 27.9, "lowest_plasma_frequency_eV": 1.78, "highest_plasma_frequency_eV": 3.09, "resistivity_times_mean_free_path_along_best_axis_1e-16_ohm_m2": 21.6, "resistivity_times_mean_free_path_along_worst_axis_1e-16_ohm_m2": 50.9}, "structure": {"cell": {"a": 9.559, "b": 5.517, "c": 14.134, "beta": 103.23}, "sites": [["Zr", "8f", 0.0466, 0.0818, 0.8981], ["Nb", "8f", 0.1119, 0.4112, 0.085], ["Nb", "8f", 0.2239, 0.4192, 0.415], ["Ga", "4e", 0, 0.5194, 0.25], ["Ga", "8f", 0.1994, 0.115, 0.2516], ["C", "4c", 0.25, 0.25, 0], ["C", "8f", 0.0841, 0.2518, 0.5]], "relaxed_in": "r²SCAN", "starting_structure": "a calculated one from the Open Quantum Materials Database"}, "ground_state": {"method": "r²SCAN", "program": "dft", "energy_above_hull_meV_per_atom": 0, "magnetic_order": "none"}, "notes_on_the_results": {"notes": ["The plasma frequency is 3.09 eV at 3° from a, 2.88 along b and 1.78 at 3° from the normal to the ab plane, with a root mean square of 2.65. On their own k-mesh, these sums have 0.32 states per eV and atom at the Fermi level.", "The resistivity times λ is 21.6 × 10⁻¹⁶ Ω m² at 6° from a, 24.1 along b and 50.9 at 6° from the normal to the ab plane, with a harmonic mean of 27.9."]}, "run_times": {"this_property": ["r²SCAN single point with band energies, 8 runs (24 atoms, 144 k-points): from 13 s (bands at 64 k-points) to 1.9 min (bands at 607 k-points) on 16 vCPUs, summing to 8.6 min.", "BoltzTraP2, band interpolation and Boltzmann transport, 4 runs (24 atoms, 10 bands): from 2 s (64 irreducible k-points) to 7 s (1,214 irreducible k-points) on 4 vCPUs (Intel Xeon), summing to 15 s.", "Together these used 2.3 vCPU-hours."]}}